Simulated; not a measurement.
{"formula": "CaSiO3", "space_group": "C2/c", "property": "surface energy and band edges", "of": {"face": "(1 1 2)", "termination": "O (out of SiO4), with Ca (out of CaSi) at 0.58 Å, O at 0.86 Å, half a plane of Ca2Si2O4 at 1.38 Å, O at 1.73 Å, O at 1.94 Å, Si (out of CaSi) at 2.10 Å, CaO2 at 2.27 Å, SiO3 (out of SiO4) at 2.64 Å and Ca2SiO2 at 3.07 Å beneath it as cut"}, "method": {"name": "r²SCAN on a slab, with HSE06 for the band edges that are marked so", "program": "dft", "known_error": "In our tests on ten faces, ionisation energies were on average 0.4 eV off in HSE06 and 0.8 in r²SCAN, and up to 1.1 and 1.7 too low (MgO), and seven faces' affinities 0.3 and 0.4 eV off on average, and up to 0.9 and 1.2; the surface energy is untested."}, "notes": ["The band edges are the crystal's own, and leave out the face's states in the gap.", "The cut isn't flat, but goes round some atoms.", "The cut breaks 22.9 Ca–O (2.30 to 2.65 Å) bonds per nm², for the two new faces together.", "The slab is bare and stoichiometric. A learned potential (PET-OMat) chose its cut and starting positions, from which r²SCAN relaxed it, with its middle held. A reconstruction may have been missed.", "The remaining notes are on the crystal's structure and ground state.", "A real form can lie above another if it is made at high pressure or temperature. DFT can also misrank two forms, as r²SCAN puts rutile above anatase, and hcp Co above bcc.", "The gap in r²SCAN is typically 20 to 30% too narrow, by our tests."], "caution": "Some of these results are doubtful; see the notes after them.", "values": {"surface_energy_J_per_m2": 0.86, "ionisation_energy_eV": 7.49, "electron_affinity_eV": 2.03, "ionisation_energy_hse06_eV": 8.28, "electron_affinity_hse06_eV": 1.74, "gap_at_face_eV": 4.2, "filled_surface_states_above_valence_top_eV": 1.26, "tensile_surface_stress_averaged_over_directions_N_per_m": 0.3, "outer_atoms_move_out_from_slab_middle_A": {"O": -0.23}}, "structure": {"cell": {"a": 6.826, "b": 11.846, "c": 19.59, "beta": 90.65}, "sites": [["Ca", "4a", 0, 0, 0], ["Ca", "4e", 0, 0.0045, 0.25], ["Ca", "4e", 0, 0.3288, 0.25], ["Ca", "4e", 0, 0.6578, 0.25], ["Ca", "8f", 0.0111, 0.3355, 0.5004], ["Si", "8f", 0.0933, 0.1703, 0.6279], ["Si", "8f", 0.2016, 0.2027, 0.1222], ["Si", "8f", 0.2066, 0.4615, 0.1249], ["O", "8f", 0.0517, 0.0574, 0.8739], ["O", "8f", 0.0561, 0.2815, 0.8748], ["O", "8f", 0.1096, 0.3327, 0.1237], ["O", "8f", 0.1452, 0.1491, 0.1936], ["O", "8f", 0.1523, 0.1546, 0.0479], ["O", "8f", 0.1547, 0.4876, 0.6974], ["O", "8f", 0.1581, 0.4849, 0.5524], ["O", "8f", 0.1911, 0.1721, 0.7022], ["O", "8f", 0.2009, 0.1703, 0.5565]], "relaxed_in": "r²SCAN", "starting_structure": "a measured one from the Crystallography Open Database", "slab": {"atoms": 240, "thickness_A": 20.2, "surface_cell": {"a": 6.84, "b": 22.98, "gamma": 89.8}}}, "ground_state": {"method": "r²SCAN", "program": "dft", "energy_above_hull_meV_per_atom": 17, "magnetic_order": "none"}, "notes_on_the_results": {"notes": ["Relaxing moves Ca atoms by up to 2.2 Å, so the values are of a face that has rearranged, and may no longer end as it was cut.", "The remaining notes are on the crystal's structure and ground state.", "The crystal lies 17 meV per atom above another structure of this formula, a measured one (COD 9005777) in space group P-1."]}, "run_times": {"this_property": ["The learned potential PET-OMat, first guess at the structure, which DFT may not use (60 atoms): 15 s on 4 vCPUs (AMD EPYC).", "The learned potential PET-OMat, screening and relaxations of candidate slabs, 4 runs: from 5.8 min (at most 128 atoms, 1 face) to 29 min (at most 200 atoms, 8 faces) on 16 vCPUs, summing to 57 min.", "r²SCAN relaxation in a fixed cell, 7 runs (cell with vacuum): from 36 s (120 atoms, 3 k-points, 5 steps) to 3.0 min (240 atoms, 3 k-points, 7 steps) on 16 vCPUs (AMD EPYC), summing to 14 min.", "r²SCAN single point, 16 runs: from 6 s (60 atoms, 15 k-points) to 6.9 min (180 atoms, 24 k-points, cell with vacuum) on 16 vCPUs (AMD EPYC), summing to 23 min.", "r²SCAN single point with band energies, 5 runs: from 5 s (60 atoms, 9 k-points, bands at 1 k-point) to 5.6 min (240 atoms, 3 k-points, bands at 11 k-points, cell with vacuum) on 16 vCPUs (AMD EPYC), summing to 16 min.", "HSE06 single point (60 atoms, 9 k-points): 20 s on 32 vCPUs (AMD EPYC).", "HSE06 single point, 2 runs (2 k-points, cell with vacuum): 3.0 min (120 atoms) and 5.7 min (180 atoms) on 16 vCPUs (AMD EPYC).", "Together these used 32 vCPU-hours.", "These runs were for 5 cuts of its faces together."]}}